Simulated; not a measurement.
{"series": "Fluorite oxides, in a cell of 32 formula units, as a (001) film at +2% strain", "what_changes": "the host", "about": "These values are gathered from the members' own records, and the series may have further members that aren't given here. A pair of members is compared in the methods that have both. The methods disagree on it if two put it in opposite orders, each by more than any stated margin, and it's otherwise too close to tell if one is within that margin. Signs are counted likewise. A percentage is null where the mean size is within the margin. Agreement between methods doesn't show that they're right.", "quantities": [{"quantity": "the monoclinic (P2₁/c) phase's energy over that of the polar phase in the film's named orientation, in meV per formula unit", "methods_and_checks": ["DFT, from structures that the learned potential PET-MAD proposed. Each semilocal functional has its own relaxations, and any other method is a single point on those of r²SCAN+rVV10. A film is a bulk cell, strained from its own composition's stress-free polar phase. This phase takes its lowest orientation on that plane in r²SCAN+rVV10, while the polar one that it's set against isn't turned. The other methods mostly keep that orientation, which needn't be their lowest. The nearest checks against measurements follow, for r²SCAN+rVV10. The tetragonal phase's energy over the monoclinic's at 0 K, against the heats of that change in hot HfO2 and ZrO2: 28% too high on 2 values (mark 30%); the change is 98% off. This missed our marks. Whether the dopants with which one lab found a high remanent polarisation (Y, La, Sr, Ba, Nd, Sm and Er) favour polar over monoclinic HfO2, at 6.25%, more than those with a low one (Al, Ga, In, Mg, Co and Ni): 42 of 42 pairs go the right way. This met our marks. The order within either group wasn't tested. Which way HfO2's phases move with more Y, Sr, Ba, Mg or Ce, against experiment: 5 of 6 go the right way. This met our marks. The wrong one is Mg's."], "members": [{"member": "Hf0.5Zr0.5O2", "r²SCAN+rVV10": -70.7, "r²SCAN": -87.9, "PBEsol": -87.8, "LDA": -76.8, "HSE06": -97.8}, {"member": "HfO2", "r²SCAN+rVV10": -77.5, "r²SCAN": -95.2, "PBEsol": -92.9, "LDA": -82.9, "HSE06": -94.9, "RPA@r²SCAN": -79.7}, {"member": "ZrO2", "r²SCAN+rVV10": -64.8, "r²SCAN": -81.5, "PBEsol": -83.5, "LDA": -71.6, "HSE06": -100.4, "RPA@r²SCAN": -81.3}], "agreement": {"margin": 2.0, "all methods": {"on_each_member's_sign": {"agree": 3, "disagree": 0}, "on_each_pair's_order": {"agree": 0, "disagree": 3}}, "r²SCAN against r²SCAN+rVV10": {"on_each_member's_sign": {"agree": 3, "disagree": 0}, "on_each_pair's_order": {"agree": 3, "disagree": 0}, "mean_difference": -17.2, "mean_absolute_difference_as_percent_of_the_mean_size": 24.2, "mean_absolute_difference_in_changes_between_members_as_percent_of_their_mean_size": 7.9}, "PBEsol against r²SCAN+rVV10": {"on_each_member's_sign": {"agree": 3, "disagree": 0}, "on_each_pair's_order": {"agree": 3, "disagree": 0}, "mean_difference": -17.1, "mean_absolute_difference_as_percent_of_the_mean_size": 24.0, "mean_absolute_difference_in_changes_between_members_as_percent_of_their_mean_size": 26.0}, "LDA against r²SCAN+rVV10": {"on_each_member's_sign": {"agree": 3, "disagree": 0}, "on_each_pair's_order": {"agree": 3, "disagree": 0}, "mean_difference": -6.1, "mean_absolute_difference_as_percent_of_the_mean_size": 8.6, "mean_absolute_difference_in_changes_between_members_as_percent_of_their_mean_size": 11.0}, "HSE06 against r²SCAN+rVV10": {"on_each_member's_sign": {"agree": 3, "disagree": 0}, "on_each_pair's_order": {"agree": 0, "disagree": 3}, "mean_difference": -26.7, "mean_absolute_difference_as_percent_of_the_mean_size": 37.6, "mean_absolute_difference_in_changes_between_members_as_percent_of_their_mean_size": 143.3}, "RPA@r²SCAN against r²SCAN+rVV10": {"on_each_member's_sign": {"agree": 2, "disagree": 0}, "on_each_pair's_order": {"agree": 0, "disagree": 0, "too_close_to_tell": 1}, "mean_difference": -9.35, "mean_absolute_difference_as_percent_of_the_mean_size": 13.1, "mean_absolute_difference_in_changes_between_members_as_percent_of_their_mean_size": 112.6}}}, {"quantity": "the best-oriented polar phase's energy over that of the polar phase in the film's named orientation, in meV per formula unit", "methods_and_checks": ["DFT, from structures that the learned potential PET-MAD proposed. Each semilocal functional has its own relaxations, and any other method is a single point on those of r²SCAN+rVV10. A film is a bulk cell, strained from its own composition's stress-free polar phase. This phase takes its lowest orientation on that plane in r²SCAN+rVV10, while the polar one that it's set against isn't turned. The other methods mostly keep that orientation, which needn't be their lowest. The nearest checks against measurements follow, for r²SCAN+rVV10. The tetragonal phase's energy over the monoclinic's at 0 K, against the heats of that change in hot HfO2 and ZrO2: 28% too high on 2 values (mark 30%); the change is 98% off. This missed our marks. Whether the dopants with which one lab found a high remanent polarisation (Y, La, Sr, Ba, Nd, Sm and Er) favour polar over monoclinic HfO2, at 6.25%, more than those with a low one (Al, Ga, In, Mg, Co and Ni): 42 of 42 pairs go the right way. This met our marks. The order within either group wasn't tested. Which way HfO2's phases move with more Y, Sr, Ba, Mg or Ce, against experiment: 5 of 6 go the right way. This met our marks. The wrong one is Mg's."], "members": [{"member": "Hf0.5Zr0.5O2", "r²SCAN+rVV10": -12.2, "r²SCAN": -12.3, "PBEsol": -11.0, "LDA": -10.4, "HSE06": -11.6}, {"member": "HfO2", "r²SCAN+rVV10": -13.2, "r²SCAN": -13.3, "PBEsol": -11.8, "LDA": -11.4, "HSE06": -10.2, "RPA@r²SCAN": -13.4}, {"member": "ZrO2", "r²SCAN+rVV10": -11.3, "r²SCAN": -11.4, "PBEsol": -10.3, "LDA": -9.6, "HSE06": -12.4, "RPA@r²SCAN": -14.8}], "agreement": {"margin": 2.0, "all methods": {"on_each_member's_sign": {"agree": 3, "disagree": 0}, "on_each_pair's_order": {"agree": 0, "disagree": 0, "too_close_to_tell": 3}}, "r²SCAN against r²SCAN+rVV10": {"on_each_member's_sign": {"agree": 3, "disagree": 0}, "on_each_pair's_order": {"agree": 0, "disagree": 0, "too_close_to_tell": 3}, "mean_difference": -0.1, "mean_absolute_difference_as_percent_of_the_mean_size": 0.8, "mean_absolute_difference_in_changes_between_members_as_percent_of_their_mean_size": null}, "PBEsol against r²SCAN+rVV10": {"on_each_member's_sign": {"agree": 3, "disagree": 0}, "on_each_pair's_order": {"agree": 0, "disagree": 0, "too_close_to_tell": 3}, "mean_difference": 1.2, "mean_absolute_difference_as_percent_of_the_mean_size": 9.8, "mean_absolute_difference_in_changes_between_members_as_percent_of_their_mean_size": null}, "LDA against r²SCAN+rVV10": {"on_each_member's_sign": {"agree": 3, "disagree": 0}, "on_each_pair's_order": {"agree": 0, "disagree": 0, "too_close_to_tell": 3}, "mean_difference": 1.77, "mean_absolute_difference_as_percent_of_the_mean_size": 14.4, "mean_absolute_difference_in_changes_between_members_as_percent_of_their_mean_size": null}, "HSE06 against r²SCAN+rVV10": {"on_each_member's_sign": {"agree": 3, "disagree": 0}, "on_each_pair's_order": {"agree": 0, "disagree": 0, "too_close_to_tell": 3}, "mean_difference": 0.833, "mean_absolute_difference_as_percent_of_the_mean_size": 12.8, "mean_absolute_difference_in_changes_between_members_as_percent_of_their_mean_size": null}, "RPA@r²SCAN against r²SCAN+rVV10": {"on_each_member's_sign": {"agree": 2, "disagree": 0}, "on_each_pair's_order": {"agree": 0, "disagree": 0, "too_close_to_tell": 1}, "mean_difference": -1.85, "mean_absolute_difference_as_percent_of_the_mean_size": 15.1, "mean_absolute_difference_in_changes_between_members_as_percent_of_their_mean_size": null}}}, {"quantity": "the polar phase's gap, in eV", "methods_and_checks": ["DFT, from structures that the learned potential PET-MAD proposed. Each semilocal functional has its own relaxations, and any other method is a single point on those of r²SCAN+rVV10. A film is a bulk cell, strained from its own composition's stress-free polar phase. The gap counts a defect's level. The nearest checks against measurements follow. The HSE06 gap, against a film of Hf0.5Zr0.5O2: 6% too high on 1 value (mark 10%). This met our marks."], "members": [{"member": "Hf0.5Zr0.5O2", "r²SCAN+rVV10": 4.56, "r²SCAN": 4.59, "PBEsol": 4.03, "LDA": 4.04, "HSE06": 5.7}, {"member": "HfO2", "r²SCAN+rVV10": 4.97, "r²SCAN": 5.01, "PBEsol": 4.39, "LDA": 4.36, "HSE06": 6.14, "G₀W₀@r²SCAN": 6.44}, {"member": "ZrO2", "r²SCAN+rVV10": 4.4, "r²SCAN": 4.44, "PBEsol": 3.88, "LDA": 3.87, "HSE06": 5.52, "G₀W₀@r²SCAN": 5.74}], "agreement": {"margin": 0.03, "all methods": {"on_each_member's_sign": {"agree": 3, "disagree": 0}, "on_each_pair's_order": {"agree": 3, "disagree": 0}}, "r²SCAN against r²SCAN+rVV10": {"on_each_member's_sign": {"agree": 3, "disagree": 0}, "on_each_pair's_order": {"agree": 3, "disagree": 0}, "mean_difference": 0.0367, "mean_absolute_difference_as_percent_of_the_mean_size": 0.8, "mean_absolute_difference_in_changes_between_members_as_percent_of_their_mean_size": 1.8}, "PBEsol against r²SCAN+rVV10": {"on_each_member's_sign": {"agree": 3, "disagree": 0}, "on_each_pair's_order": {"agree": 3, "disagree": 0}, "mean_difference": -0.543, "mean_absolute_difference_as_percent_of_the_mean_size": 11.7, "mean_absolute_difference_in_changes_between_members_as_percent_of_their_mean_size": 10.5}, "LDA against r²SCAN+rVV10": {"on_each_member's_sign": {"agree": 3, "disagree": 0}, "on_each_pair's_order": {"agree": 3, "disagree": 0}, "mean_difference": -0.553, "mean_absolute_difference_as_percent_of_the_mean_size": 11.9, "mean_absolute_difference_in_changes_between_members_as_percent_of_their_mean_size": 15.8}, "HSE06 against r²SCAN+rVV10": {"on_each_member's_sign": {"agree": 3, "disagree": 0}, "on_each_pair's_order": {"agree": 3, "disagree": 0}, "mean_difference": 1.14, "mean_absolute_difference_as_percent_of_the_mean_size": 24.6, "mean_absolute_difference_in_changes_between_members_as_percent_of_their_mean_size": 8.8}, "G₀W₀@r²SCAN against r²SCAN+rVV10": {"on_each_member's_sign": {"agree": 2, "disagree": 0}, "on_each_pair's_order": {"agree": 1, "disagree": 0}, "mean_difference": 1.41, "mean_absolute_difference_as_percent_of_the_mean_size": 30.0, "mean_absolute_difference_in_changes_between_members_as_percent_of_their_mean_size": 22.8}}}, {"quantity": "the barrier to uniform reversal by the tetragonal structure, in meV per formula unit", "methods_and_checks": ["DFT, from structures that the learned potential PET-MAD proposed. Each semilocal functional has its own relaxations, and any other method is a single point on those of r²SCAN+rVV10. A film is a bulk cell, strained from its own composition's stress-free polar phase. A barrier is its top over the starting state, so it leaves out the larger climb from any lower structure on the way. Barriers have no measured values. The nearest checks against measurements follow, for r²SCAN+rVV10. The steepest slope of a uniform reversal's energy against its polarisation, on the route where it's least, against the coercive fields along c of (111) HfO2 films with Ce, Y or Zr: 7.7 times as large on 5 values (mark 50%). This missed our marks. Films switch by nuclei and moving walls."], "members": [{"member": "Hf0.5Zr0.5O2", "note": "Its own record lists a doubt. In r²SCAN the band by the tetragonal structure falls into another phase, and has its top between two forms of that, so its top (46.3 meV per formula unit) isn't counted as this route's barrier. In LDA the band by the tetragonal structure falls into another phase, and has its top between two forms of that, so its top (61.6 meV per formula unit) isn't counted as this route's barrier.", "r²SCAN+rVV10": 61.0, "PBEsol": 60.6, "HSE06": 61.8}, {"member": "HfO2", "r²SCAN+rVV10": 84.6, "r²SCAN": 82.1, "PBEsol": 81.0, "LDA": 84.7, "HSE06": 83.1, "RPA@r²SCAN": 90.3}, {"member": "ZrO2", "note": "Its own record lists a doubt. In r²SCAN the band by the tetragonal structure falls into another phase, and has its top between two forms of that, so its top (31.4 meV per formula unit) isn't counted as this route's barrier. In PBEsol the band by the tetragonal structure falls into another phase, and has its top between two forms of that, so its top (40.5 meV per formula unit) isn't counted as this route's barrier.", "r²SCAN+rVV10": 40.3, "LDA": 45.2, "HSE06": 41.1, "RPA@r²SCAN": 47.7}], "agreement": {"margin": 2.0, "all methods": {"on_each_member's_sign": {"agree": 3, "disagree": 0}, "on_each_pair's_order": {"agree": 3, "disagree": 0}}, "HSE06 against r²SCAN+rVV10": {"on_each_member's_sign": {"agree": 3, "disagree": 0}, "on_each_pair's_order": {"agree": 3, "disagree": 0}, "mean_difference": 0.0333, "mean_absolute_difference_as_percent_of_the_mean_size": 1.7, "mean_absolute_difference_in_changes_between_members_as_percent_of_their_mean_size": 5.2}, "PBEsol against r²SCAN+rVV10": {"on_each_member's_sign": {"agree": 2, "disagree": 0}, "on_each_pair's_order": {"agree": 1, "disagree": 0}, "mean_difference": -2.0, "mean_absolute_difference_as_percent_of_the_mean_size": 2.7, "mean_absolute_difference_in_changes_between_members_as_percent_of_their_mean_size": 13.6}, "LDA against r²SCAN+rVV10": {"on_each_member's_sign": {"agree": 2, "disagree": 0}, "on_each_pair's_order": {"agree": 1, "disagree": 0}, "mean_difference": 2.5, "mean_absolute_difference_as_percent_of_the_mean_size": 4.0, "mean_absolute_difference_in_changes_between_members_as_percent_of_their_mean_size": 10.8}, "RPA@r²SCAN against r²SCAN+rVV10": {"on_each_member's_sign": {"agree": 2, "disagree": 0}, "on_each_pair's_order": {"agree": 1, "disagree": 0}, "mean_difference": 6.55, "mean_absolute_difference_as_percent_of_the_mean_size": 10.5, "mean_absolute_difference_in_changes_between_members_as_percent_of_their_mean_size": 3.8}}}, {"quantity": "the barrier to uniform reversal across the cation planes, in meV per formula unit", "methods_and_checks": ["DFT, from structures that the learned potential PET-MAD proposed. Each semilocal functional has its own relaxations, and any other method is a single point on those of r²SCAN+rVV10. A film is a bulk cell, strained from its own composition's stress-free polar phase. A barrier is its top over the starting state, so it leaves out the larger climb from any lower structure on the way. Barriers have no measured values. The nearest checks against measurements follow, for r²SCAN+rVV10. The steepest slope of a uniform reversal's energy against its polarisation, on the route where it's least, against the coercive fields along c of (111) HfO2 films with Ce, Y or Zr: 7.7 times as large on 5 values (mark 50%). This missed our marks. Films switch by nuclei and moving walls."], "members": [{"member": "Hf0.5Zr0.5O2", "r²SCAN+rVV10": 153.2, "r²SCAN": 173.6, "PBEsol": 155.6, "LDA": 142.1, "HSE06": 193.9}, {"member": "HfO2", "r²SCAN+rVV10": 169.7, "r²SCAN": 190.6, "PBEsol": 171.2, "LDA": 158.1, "HSE06": 208.5, "RPA@r²SCAN": 174.3}, {"member": "ZrO2", "r²SCAN+rVV10": 137.0, "r²SCAN": 157.2, "PBEsol": 140.4, "LDA": 126.2, "HSE06": 180.5, "RPA@r²SCAN": 146.0}], "agreement": {"margin": 2.0, "all methods": {"on_each_member's_sign": {"agree": 3, "disagree": 0}, "on_each_pair's_order": {"agree": 3, "disagree": 0}}, "r²SCAN against r²SCAN+rVV10": {"on_each_member's_sign": {"agree": 3, "disagree": 0}, "on_each_pair's_order": {"agree": 3, "disagree": 0}, "mean_difference": 20.5, "mean_absolute_difference_as_percent_of_the_mean_size": 13.4, "mean_absolute_difference_in_changes_between_members_as_percent_of_their_mean_size": 2.1}, "PBEsol against r²SCAN+rVV10": {"on_each_member's_sign": {"agree": 3, "disagree": 0}, "on_each_pair's_order": {"agree": 3, "disagree": 0}, "mean_difference": 2.43, "mean_absolute_difference_as_percent_of_the_mean_size": 1.6, "mean_absolute_difference_in_changes_between_members_as_percent_of_their_mean_size": 5.8}, "LDA against r²SCAN+rVV10": {"on_each_member's_sign": {"agree": 3, "disagree": 0}, "on_each_pair's_order": {"agree": 3, "disagree": 0}, "mean_difference": -11.2, "mean_absolute_difference_as_percent_of_the_mean_size": 7.3, "mean_absolute_difference_in_changes_between_members_as_percent_of_their_mean_size": 2.4}, "HSE06 against r²SCAN+rVV10": {"on_each_member's_sign": {"agree": 3, "disagree": 0}, "on_each_pair's_order": {"agree": 3, "disagree": 0}, "mean_difference": 41.0, "mean_absolute_difference_as_percent_of_the_mean_size": 26.7, "mean_absolute_difference_in_changes_between_members_as_percent_of_their_mean_size": 14.4}, "RPA@r²SCAN against r²SCAN+rVV10": {"on_each_member's_sign": {"agree": 2, "disagree": 0}, "on_each_pair's_order": {"agree": 1, "disagree": 0}, "mean_difference": 6.8, "mean_absolute_difference_as_percent_of_the_mean_size": 4.4, "mean_absolute_difference_in_changes_between_members_as_percent_of_their_mean_size": 13.5}}}, {"quantity": "the barrier on the lowest free path found, in meV per formula unit", "methods_and_checks": ["DFT, from structures that the learned potential PET-MAD proposed. Each semilocal functional has its own relaxations, and any other method is a single point on those of r²SCAN+rVV10. A film is a bulk cell, strained from its own composition's stress-free polar phase. A barrier is its top over the starting state, so it leaves out the larger climb from any lower structure on the way. On a free path the rows of atoms needn't reverse in step, so its barrier depends on the cell's size. The main method is r²SCAN+rVV10. The other methods have only the saddle that is highest in the main one. Barriers have no measured values. The nearest checks against measurements follow, for r²SCAN+rVV10. The steepest slope of a uniform reversal's energy against its polarisation, on the route where it's least, against the coercive fields along c of (111) HfO2 films with Ce, Y or Zr: 7.7 times as large on 5 values (mark 50%). This missed our marks. Films switch by nuclei and moving walls."], "members": [{"member": "Hf0.5Zr0.5O2", "note": "Its rows are in step at its top. Its own record lists a doubt. In PET-MAD the free path passes through a structure 68 meV per formula unit below both polar states. The barrier that is given counts from the start, and the climb out of that structure is larger. On the free path HSE06 has only a point at the r²SCAN+rVV10 top, and is much lower there. Its own top may lie elsewhere on that path and be higher.", "r²SCAN+rVV10": 19.9, "r²SCAN": 12.5, "PBEsol": 17.5, "LDA": 27.0, "HSE06": 10.0}, {"member": "HfO2", "note": "Its rows are in step at its top. Its own record lists a doubt. In PET-MAD the free path passes through a structure 68 meV per formula unit below both polar states. The barrier that is given counts from the start, and the climb out of that structure is larger. On the free path HSE06 has only a point at the r²SCAN+rVV10 top, and is much lower there. Its own top may lie elsewhere on that path and be higher.", "r²SCAN+rVV10": 30.8, "r²SCAN": 17.7, "PBEsol": 26.7, "LDA": 43.5, "HSE06": 16.4}, {"member": "ZrO2", "note": "No value, for a reason that its own record gives."}], "agreement": {"margin": 2.0, "all methods": {"on_each_member's_sign": {"agree": 2, "disagree": 0}, "on_each_pair's_order": {"agree": 1, "disagree": 0}}, "r²SCAN against r²SCAN+rVV10": {"on_each_member's_sign": {"agree": 2, "disagree": 0}, "on_each_pair's_order": {"agree": 1, "disagree": 0}, "mean_difference": -10.2, "mean_absolute_difference_as_percent_of_the_mean_size": 40.4, "mean_absolute_difference_in_changes_between_members_as_percent_of_their_mean_size": 52.3}, "PBEsol against r²SCAN+rVV10": {"on_each_member's_sign": {"agree": 2, "disagree": 0}, "on_each_pair's_order": {"agree": 1, "disagree": 0}, "mean_difference": -3.25, "mean_absolute_difference_as_percent_of_the_mean_size": 12.8, "mean_absolute_difference_in_changes_between_members_as_percent_of_their_mean_size": 15.6}, "LDA against r²SCAN+rVV10": {"on_each_member's_sign": {"agree": 2, "disagree": 0}, "on_each_pair's_order": {"agree": 1, "disagree": 0}, "mean_difference": 9.9, "mean_absolute_difference_as_percent_of_the_mean_size": 39.1, "mean_absolute_difference_in_changes_between_members_as_percent_of_their_mean_size": 51.4}, "HSE06 against r²SCAN+rVV10": {"on_each_member's_sign": {"agree": 2, "disagree": 0}, "on_each_pair's_order": {"agree": 1, "disagree": 0}, "mean_difference": -12.2, "mean_absolute_difference_as_percent_of_the_mean_size": 47.9, "mean_absolute_difference_in_changes_between_members_as_percent_of_their_mean_size": 41.3}}}, {"quantity": "the polarisation that reverses by the tetragonal structure, in μC/cm²", "methods_and_checks": ["DFT, from structures that the learned potential PET-MAD proposed. Each semilocal functional has its own relaxations, and any other method is a single point on those of r²SCAN+rVV10. A film is a bulk cell, strained from its own composition's stress-free polar phase. The nearest checks against measurements follow, for r²SCAN+rVV10. The polarisation by the tetragonal route, against spontaneous ones inferred from Y-doped HfO2 films: 12% off on 3 values (mark 20%). This met our marks. That polarisation, against √3 times the remanent one of (111) HfO2 films with Ce, Y or Zr: 2.1 times as large on 5 values (mark 20%); the changes are 46% off; 2 of 2 go the right way. This missed our marks. A remanent value counts only the part of a film that is polar and switches."], "members": [{"member": "Hf0.5Zr0.5O2", "r²SCAN+rVV10": 46.0, "r²SCAN": 43.3, "PBEsol": 46.9, "LDA": 50.5}, {"member": "HfO2", "r²SCAN+rVV10": 46.4, "r²SCAN": 43.9, "PBEsol": 47.1, "LDA": 50.6}, {"member": "ZrO2", "r²SCAN+rVV10": 45.5, "r²SCAN": 42.7, "PBEsol": 46.5, "LDA": 50.2}], "agreement": {"margin": 0.3, "all methods": {"on_each_member's_sign": {"agree": 3, "disagree": 0}, "on_each_pair's_order": {"agree": 1, "disagree": 0, "too_close_to_tell": 2}}, "r²SCAN against r²SCAN+rVV10": {"on_each_member's_sign": {"agree": 3, "disagree": 0}, "on_each_pair's_order": {"agree": 3, "disagree": 0}, "mean_difference": -2.67, "mean_absolute_difference_as_percent_of_the_mean_size": 5.8, "mean_absolute_difference_in_changes_between_members_as_percent_of_their_mean_size": 33.3}, "PBEsol against r²SCAN+rVV10": {"on_each_member's_sign": {"agree": 3, "disagree": 0}, "on_each_pair's_order": {"agree": 2, "disagree": 0, "too_close_to_tell": 1}, "mean_difference": 0.867, "mean_absolute_difference_as_percent_of_the_mean_size": 1.9, "mean_absolute_difference_in_changes_between_members_as_percent_of_their_mean_size": 33.3}, "LDA against r²SCAN+rVV10": {"on_each_member's_sign": {"agree": 3, "disagree": 0}, "on_each_pair's_order": {"agree": 1, "disagree": 0, "too_close_to_tell": 2}, "mean_difference": 4.47, "mean_absolute_difference_as_percent_of_the_mean_size": 9.7, "mean_absolute_difference_in_changes_between_members_as_percent_of_their_mean_size": 55.6}}}, {"quantity": "the polarisation that reverses across the cation planes, in μC/cm²", "methods_and_checks": ["DFT, from structures that the learned potential PET-MAD proposed. Each semilocal functional has its own relaxations, and any other method is a single point on those of r²SCAN+rVV10. A film is a bulk cell, strained from its own composition's stress-free polar phase. The nearest checks against measurements follow, for r²SCAN+rVV10. The polarisation by the tetragonal route, against spontaneous ones inferred from Y-doped HfO2 films: 12% off on 3 values (mark 20%). This met our marks. That polarisation, against √3 times the remanent one of (111) HfO2 films with Ce, Y or Zr: 2.1 times as large on 5 values (mark 20%); the changes are 46% off; 2 of 2 go the right way. This missed our marks. A remanent value counts only the part of a film that is polar and switches."], "members": [{"member": "Hf0.5Zr0.5O2", "r²SCAN+rVV10": 70.4, "r²SCAN": 72.5, "PBEsol": 69.8, "LDA": 68.1}, {"member": "HfO2", "r²SCAN+rVV10": 70.9, "r²SCAN": 72.8, "PBEsol": 70.3, "LDA": 68.8}, {"member": "ZrO2", "r²SCAN+rVV10": 70.0, "r²SCAN": 72.2, "PBEsol": 69.5, "LDA": 67.5}], "agreement": {"margin": 0.3, "all methods": {"on_each_member's_sign": {"agree": 3, "disagree": 0}, "on_each_pair's_order": {"agree": 1, "disagree": 0, "too_close_to_tell": 2}}, "r²SCAN against r²SCAN+rVV10": {"on_each_member's_sign": {"agree": 3, "disagree": 0}, "on_each_pair's_order": {"agree": 1, "disagree": 0, "too_close_to_tell": 2}, "mean_difference": 2.07, "mean_absolute_difference_as_percent_of_the_mean_size": 2.9, "mean_absolute_difference_in_changes_between_members_as_percent_of_their_mean_size": 33.3}, "PBEsol against r²SCAN+rVV10": {"on_each_member's_sign": {"agree": 3, "disagree": 0}, "on_each_pair's_order": {"agree": 2, "disagree": 0, "too_close_to_tell": 1}, "mean_difference": -0.567, "mean_absolute_difference_as_percent_of_the_mean_size": 0.8, "mean_absolute_difference_in_changes_between_members_as_percent_of_their_mean_size": 11.1}, "LDA against r²SCAN+rVV10": {"on_each_member's_sign": {"agree": 3, "disagree": 0}, "on_each_pair's_order": {"agree": 3, "disagree": 0}, "mean_difference": -2.3, "mean_absolute_difference_as_percent_of_the_mean_size": 3.3, "mean_absolute_difference_in_changes_between_members_as_percent_of_their_mean_size": 44.4}}}]}